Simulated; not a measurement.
{"formula": "ZrBr", "space_group": "R-3m", "property": "optical response and colour of a metal", "method": {"name": "r²SCAN+rVV10", "program": "dft", "known_error": "In our tests on 21 metals, its reflectance near 633 nm missed the measured one by 4 percentage points in the median, but by 19 to 28 in copper, TiN and AuAl₂, and in an earlier test by 38 in VN."}, "notes": ["The spectrum is that of independent particles, without local fields or spin–orbit coupling. The free electrons' damping isn't calculated, but taken as 0.1 eV. The transitions between bands are smeared by 0.1 eV, and their lifetimes, which would smooth peaks and dips, are left out.", "A reflectance is a flat surface's at normal incidence, and the colour is that of its mirror reflection in daylight. They and ε are means over polarisations. The film is free-standing and has that mean ε, and the sunlight is AM1.5G. The sphere is far smaller than the wavelength, and a value for a range is a mean over photon energy.", "Local fields would change ε most for light polarised perpendicular to its layers."], "caution": "Some of these results are doubtful; see the notes after them.", "values": {"unscreened_plasma_energy_of_free_electrons_eV": null, "polarisation_of_plasmon_and_onset": "none, as they are those of the mean ε", "lowest_plasmon_eV": null, "interband_onset_eV": null, "reflectance_percent": {"450 nm": 40, "550 nm": 35, "633 nm": 32, "650 nm": 32}, "permittivity_at_633_nm": {"ε1": 10, "ε2": 6.2}, "interband_ε2": {"0.5 eV": 9.7, "0.75 eV": 7.7, "1 eV": 5.6, "1.25 eV": 4.9, "1.5 eV": 5.4, "2 eV": 6.3, "3 eV": 19, "5 eV": 8.8}, "colour_CIELAB": {"L*": 66, "a*": -1, "b*": -8, "C*": 8}, "sunlight_absorbed_by_an_opaque_piece_percent": 65, "daylight_through_a_10_nm_film_percent": 43, "width_of_hyperbolic_range_eV": 0.0, "absorption_of_a_small_sphere_in_water_um2_per_um3": {"400 to 700 nm": 9.5, "700 to 1350 nm": 3.7}, "mean_interband_ε2_from_800_to_2500_nm": 6.3}, "structure": {"cell": {"a": 3.516, "c": 28.12}, "sites": [["Zr", "6c", 0, 0, 0.2082], ["Br", "6c", 0, 0, 0.3915]], "relaxed_in": "r²SCAN+rVV10", "starting_structure": "a measured one from the Crystallography Open Database"}, "ground_state": {"method": "r²SCAN+rVV10", "program": "dft", "energy_above_hull_meV_per_atom": 0, "magnetic_order": "none"}, "notes_on_the_results": {"notes": ["In this method it is a semimetal, whose few free carriers depend on how the Fermi level is smeared. Their plasma energy comes out about 0.5 eV (0.5 across c and 0.1 along c), which is too rough to count as a value, and the plasmon gets none either.", "Up to 8 eV, the mean ε₂ of the transitions between bands has local peaks of 19 at 3.0 eV and 9.2 at 4.9 eV. It is already over 1 at 0.3 eV, the lowest energy that is looked at, so no onset is given.", "At 633 nm, depending on the polarisation, it reflects 31% across c and 35% along c, a contrast of 4 points.", "Between 0.5 and 5 eV, a small sphere of it in water absorbs with its most prominent peak at 3.40 eV, where its cross-section for each volume is 60 μm² per μm³ and ε is −2.5 + 5.2i for the polarisation that absorbs most. The sphere's plasmon needs ε₁ near −3.5 and a small ε₂.", "From 5.90 eV to 6.13 eV, ε₁ is negative for one polarisation and positive for another, and that is the widest of several such stretches. But to count as hyperbolic it has to be larger in size than ε₂ in both, and no such range is 0.05 eV wide. Within that stretch it comes nearest at 6.04 eV, where ε is −0.52 + 5.3i across c and 4.7 + 5.6i along c.", "The remaining notes are on the crystal's structure and ground state.", "The ground state's bands, in r²SCAN+rVV10, touch or overlap only slightly, and that functional can close a real gap."]}, "run_times": {"this_property": ["r²SCAN+rVV10 single point with independent-particle optics (4 atoms, 722 k-points, 39 empty bands): 21 min on 4 vCPUs (AMD EPYC)."]}}